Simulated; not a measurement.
{"material": "amorphous SiO₂/largely crystalline HfO₂ with an oxide layer of Th, at 3.6×10¹⁴ cations/cm²", "family": "thinner and thicker dipole layers between amorphous silica and largely crystalline hafnia", "design": {"dopant": "Th", "codopant": null, "share": 50, "cations": 4}, "added_cations_1e14_per_cm2": {"Th": 3.63}, "method": "Learned potentials made this structure. NEP89 quenched the two films, and PET-MAD relaxed them, and then, with every mass set to 25 u, melted the middle of the stack at 5000 K, held it at 3200 K for 4.5 ps, cooled it to 1400 K in 9 ps and then to 100 K, and relaxed it. r²SCAN at 500 eV (PAW, Γ point, dipole correction) then relaxed it for up to 12 steps, towards 0.12 eV/Å. Atoms tagged 0 stayed where the potentials put them, and those tagged 2 moved as one body. The undoped stacks' and crystalline oxides' values were calculated beforehand in the DFT code, with the same PAW files. A threshold shift is the vacuum step of a blank, which is the same stack with a layer of HfO₂, less this stack's. The blank's layer has as many cations as this one. What HSE06 adds to the blank is taken from a blank with eight. No cell was tested for whether bonds still join the silica to the hafnia.", "check_against_measurements": "At this dose the method failed its check. With La, Al and Y, mean shifts from the blank were 0.165 V off, where predicting no shift gives 0.166, though the three came out in the measured order. From the stack with no layer, which wasn't the check's zero, they were 0.05 V off. The measured values were interpolated or scaled from other doses, and the other elements and quantities are unchecked at this one. No measured shift was compared for Th.", "limits": "There is no silicon channel, gate metal or fixed charge, and the layer was put at the interface by hand. The potentials have no explicit long-range electrostatics. PET-MAD's energies favour large dipoles more than r²SCAN's do, so it probably exaggerates differences between layers. The slab's free faces can set its gap. The melt's height is fixed by an assumed volume for each oxide, which the added thickness mostly repeats.", "note": "This is one small glass. Its step scatters from glass to glass by 0.6 to 1.2 V, depending on the layer, so only the mean of many is a prediction. A state's shares are as the DFT code divides it among the atoms, and another division would give other shares.", "zero_of_the_shifts": "The blank only adds HfO₂ to HfO₂, which should shift nothing, yet its vacuum step lies 0.21 ± 0.05 V from that of the stack with no layer, for an unknown cause. So the zero of these shifts is unsure by about that much, and those from the blank were mostly more negative than the measured ones.", "threshold_shift_of_all_cells_V": {"mean": -0.391, "standard_error": 0.071, "cells": 128, "mean_from_the_stack_with_no_layer": -0.178}, "r2SCAN": {"vacuum_step_hafnia_less_silica_eV": 1.812, "slab_gap_eV": 1.928, "highest_filled_state_shares": {"Si": 0.0, "O": 0.95, "Hf": 0.04, "Th": 0.0}, "lowest_empty_state_shares": {"Si": 0.04, "O": 0.32, "Hf": 0.0, "Th": 0.64}, "threshold_shift_V": -3.256, "largest_force_left_eV_per_angstrom": 0.098, "dopants": {"Th": {"effective_coordination_number": 4.8, "oxygen_bond_angstrom": 2.264, "share_of_its_oxygens_on_Si": 0.6, "share_of_its_oxygens_on_Hf": 0.6}}, "Si_O_Si_bridges": 40, "oxygens_on_one_Si": 16, "O_O_bonds": 0}, "structure_from_the_learned_potentials": {"cell_angstrom": [10.5, 10.5, 28.0], "elements": "Si O O O O O O Si O Si O O Si O Si Si O O O O O O O Si O Si Si Si O Si O O Si O Si O O O Si Si O O O O O O Si Si O O O O O O Si Si O O O O O Si Si O O O O Si O Si O Si Hf O O Hf O O Hf Hf Hf O O Hf O O Hf O O O O O O Hf Hf O O Hf O O O O O O O O Hf O O Hf O O Hf Hf O O Hf O O O O O O Hf O Hf O O O Hf O O O Hf Hf Hf Hf O O O O O Hf Hf Th Th O O O O O Th Th O O O", "tags": "111010101010111010011001010101100011111010010110000111001101001101000001211112221112221121212212111211121112221221221211222121111212212121212222111111111111", "positions_angstrom": [[1.193, 2.401, 15.401], [3.064, 10.061, 10.843], [0.397, 6.059, 12.685], [4.388, 4.452, 6.048], [2.808, 7.62, 11.629], [7.135, 4.186, 5.98], [1.861, 1.815, 11.627], [8.097, 5.47, 6.356], [10.056, 1.041, 10.708], [2.338, 1.19, 5.792], [6.466, 0.929, 9.76], [5.652, 2.505, 7.425], [5.71, 6.265, 9.024], [7.187, 6.675, 9.728], [0.475, 5.215, 11.356], [0.326, 8.301, 8.417], [8.913, 5.244, 14.527], [5.387, 7.601, 8.025], [7.51, 8.94, 6.959], [6.286, 6.154, 14.385], [8.126, 7.648, 15.365], [2.685, 3.723, 7.76], [7.8, 0.941, 7.549], [0.538, 2.307, 10.832], [9.202, 10.196, 5.403], [5.125, 0.63, 13.044], [0.176, 9.542, 5.735], [7.712, 6.062, 15.224], [9.549, 5.746, 5.655], [3.191, 1.174, 10.985], [0.72, 9.448, 11.962], [5.148, 8.707, 5.763], [6.307, 1.23, 8.197], [0.181, 9.492, 7.349], [1.958, 8.888, 11.075], [4.214, 10.401, 14.132], [9.288, 7.885, 8.97], [4.504, 6.264, 10.088], [8.784, 6.321, 9.197], [5.132, 10.328, 6.02], [10.158, 2.626, 14.988], [1.743, 5.409, 5.82], [5.978, 4.854, 8.262], [10.471, 3.627, 11.606], [0.517, 6.892, 7.627], [3.419, 1.825, 9.511], [3.418, 6.117, 11.352], [0.481, 6.482, 6.053], [0.49, 7.967, 5.267], [2.345, 2.781, 5.334], [3.814, 0.568, 5.474], [2.086, 5.237, 10.892], [1.376, 8.526, 9.583], [9.296, 0.681, 13.113], [2.765, 4.144, 6.19], [6.256, 7.944, 6.695], [9.858, 5.682, 10.216], [2.891, 6.358, 15.195], [8.501, 5.274, 7.931], [4.44, 1.524, 11.896], [6.557, 0.323, 5.357], [7.849, 10.387, 6.288], [5.512, 4.903, 13.569], [8.685, 9.397, 11.255], [1.267, 0.123, 5.162], [0.932, 2.712, 9.321], [5.297, 0.058, 7.645], [2.272, 2.344, 8.505], [1.971, 1.234, 7.376], [5.749, 4.013, 6.871], [7.004, 6.656, 6.076], [9.85, 10.382, 11.875], [9.933, 2.269, 22.402], [1.351, 0.573, 19.053], [7.803, 0.482, 15.504], [0.633, 5.795, 18.688], [9.416, 1.948, 17.794], [3.535, 4.017, 22.829], [2.093, 7.516, 21.307], [4.684, 5.766, 22.395], [3.311, 4.2, 16.227], [5.973, 9.862, 12.318], [1.828, 4.063, 19.275], [9.931, 5.768, 22.411], [5.933, 5.767, 20.81], [5.975, 0.516, 22.776], [0.66, 2.498, 18.722], [9.84, 4.248, 18.57], [8.783, 7.519, 22.838], [4.752, 7.574, 18.623], [8.787, 0.525, 22.837], [1.996, 8.918, 16.892], [8.784, 4.016, 22.832], [4.682, 9.263, 22.401], [0.854, 9.153, 18.618], [0.683, 9.261, 20.826], [7.46, 5.753, 16.9], [8.172, 3.671, 17.537], [10.024, 7.538, 19.057], [0.726, 4.019, 22.775], [7.112, 4.27, 19.113], [6.681, 4.106, 12.806], [6.215, 1.547, 13.802], [3.211, 9.265, 21.013], [10.117, 6.454, 16.802], [7.32, 7.354, 19.143], [3.281, 7.254, 17.146], [8.462, 2.269, 21.013], [0.727, 0.518, 22.775], [7.348, 7.518, 21.304], [7.464, 3.445, 15.555], [3.535, 7.516, 22.828], [9.934, 9.267, 22.413], [5.982, 5.898, 18.687], [8.461, 9.27, 21.026], [3.207, 5.766, 21.012], [8.112, 0.463, 17.463], [0.69, 2.267, 20.82], [4.443, 8.522, 16.035], [9.63, 9.537, 17.565], [0.681, 5.771, 20.824], [3.214, 2.265, 21.019], [5.976, 4.023, 22.776], [5.835, 2.18, 15.803], [3.536, 0.514, 22.832], [8.654, 7.685, 17.585], [3.98, 2.328, 16.522], [3.896, 10.311, 18.254], [4.822, 3.989, 14.748], [7.349, 0.519, 21.309], [1.941, 5.55, 17.166], [8.46, 5.769, 21.023], [5.975, 7.513, 22.771], [5.558, 9.454, 18.722], [7.346, 4.019, 21.304], [3.4, 10.457, 16.271], [4.682, 2.266, 22.408], [2.06, 7.461, 19.055], [5.936, 2.273, 20.825], [7.136, 0.206, 19.211], [0.725, 7.518, 22.785], [5.936, 9.262, 20.818], [2.097, 4.016, 21.303], [2.098, 0.515, 21.305], [0.766, 5.904, 14.917], [8.418, 2.788, 13.663], [6.84, 2.174, 17.552], [4.313, 5.527, 12.562], [1.87, 0.96, 15.278], [5.452, 0.284, 16.338], [4.564, 5.365, 17.344], [6.399, 9.215, 15.04], [6.816, 9.384, 10.412], [7.022, 9.024, 17.256], [1.508, 2.894, 16.945], [1.9, 3.775, 14.711]]}, "structure_after_r2SCAN": {"cell_angstrom": [10.5, 10.5, 28.0], "elements": "Si O O O O O O Si O Si O O Si O Si Si O O O O O O O Si O Si Si Si O Si O O Si O Si O O O Si Si O O O O O O Si Si O O O O O O Si Si O O O O O Si Si O O O O Si O Si O Si Hf O O Hf O O Hf Hf Hf O O Hf O O Hf O O O O O O Hf Hf O O Hf O O O O O O O O Hf O O Hf O O Hf Hf O O Hf O O O O O O Hf O Hf O O O Hf O O O Hf Hf Hf Hf O O O O O Hf Hf Th Th O O O O O Th Th O O O", "tags": "111010101010111010011001010101100011111010010110000111001101001101000001211112221112221121212212111211121112221221221211222121111212212121212222111111111111", "positions_angstrom": [[0.968, 2.296, 15.473], [3.031, 10.067, 10.8], [0.293, 5.986, 12.706], [4.388, 4.452, 6.048], [2.781, 7.62, 11.6], [7.135, 4.186, 5.98], [1.838, 1.826, 11.595], [8.097, 5.47, 6.356], [10.086, 0.964, 10.6], [2.338, 1.19, 5.792], [6.463, 0.937, 9.754], [5.652, 2.505, 7.425], [5.679, 6.254, 9.038], [7.163, 6.667, 9.718], [0.408, 5.18, 11.367], [0.326, 8.301, 8.417], [8.693, 5.16, 14.526], [5.387, 7.601, 8.025], [7.51, 8.94, 6.959], [6.091, 6.071, 14.435], [7.938, 7.535, 15.428], [2.685, 3.723, 7.76], [7.8, 0.941, 7.549], [0.505, 2.275, 10.792], [9.202, 10.196, 5.403], [5.01, 0.591, 13.071], [0.176, 9.542, 5.735], [7.511, 5.957, 15.291], [9.549, 5.746, 5.655], [3.172, 1.176, 10.976], [0.696, 9.444, 11.955], [5.148, 8.707, 5.763], [6.307, 1.23, 8.197], [0.181, 9.492, 7.349], [1.937, 8.896, 11.076], [4.003, 10.361, 14.043], [9.277, 7.885, 8.949], [4.463, 6.244, 10.082], [8.762, 6.33, 9.201], [5.132, 10.328, 6.02], [9.93, 2.595, 15.095], [1.743, 5.409, 5.82], [5.978, 4.854, 8.262], [10.408, 3.588, 11.538], [0.517, 6.892, 7.627], [3.419, 1.824, 9.498], [3.337, 6.096, 11.347], [0.481, 6.482, 6.053], [0.49, 7.967, 5.267], [2.345, 2.781, 5.334], [3.814, 0.568, 5.474], [2.007, 5.241, 10.857], [1.368, 8.53, 9.573], [9.29, 0.781, 13.014], [2.765, 4.144, 6.19], [6.256, 7.944, 6.695], [9.812, 5.682, 10.216], [2.681, 6.199, 15.257], [8.501, 5.274, 7.931], [4.442, 1.501, 11.858], [6.557, 0.323, 5.357], [7.849, 10.387, 6.288], [5.326, 4.826, 13.615], [8.66, 9.388, 11.268], [1.267, 0.123, 5.162], [0.915, 2.699, 9.284], [5.297, 0.058, 7.645], [2.272, 2.344, 8.505], [1.971, 1.234, 7.376], [5.749, 4.013, 6.871], [7.004, 6.656, 6.076], [9.836, 10.391, 11.845], [9.675, 2.134, 22.468], [1.118, 0.432, 19.101], [7.619, 0.247, 15.527], [0.402, 5.651, 18.76], [9.183, 1.806, 17.848], [3.277, 3.883, 22.894], [1.834, 7.381, 21.373], [4.425, 5.631, 22.461], [3.083, 4.107, 16.278], [5.9, 9.832, 12.338], [1.584, 3.932, 19.33], [9.673, 5.633, 22.476], [5.675, 5.632, 20.876], [5.717, 0.381, 22.842], [0.427, 2.358, 18.788], [9.607, 4.11, 18.621], [8.525, 7.384, 22.903], [4.504, 7.45, 18.645], [8.528, 0.39, 22.903], [1.761, 8.811, 16.975], [8.526, 3.882, 22.898], [4.424, 9.129, 22.466], [0.599, 9.02, 18.694], [0.424, 9.126, 20.891], [7.245, 5.624, 16.938], [7.938, 3.534, 17.616], [9.766, 7.391, 19.135], [0.468, 3.885, 22.841], [6.865, 4.132, 19.16], [6.478, 4.058, 12.806], [6.08, 1.499, 13.85], [2.952, 9.13, 21.079], [9.879, 6.303, 16.877], [7.052, 7.22, 19.2], [3.041, 7.148, 17.203], [8.204, 2.134, 21.079], [0.468, 0.383, 22.841], [7.09, 7.383, 21.369], [7.241, 3.357, 15.607], [3.276, 7.381, 22.893], [9.676, 9.133, 22.478], [5.72, 5.759, 18.775], [8.203, 9.135, 21.092], [2.949, 5.632, 21.078], [7.892, 0.32, 17.499], [0.431, 2.132, 20.885], [4.152, 8.431, 16.032], [9.388, 9.385, 17.631], [0.423, 5.636, 20.889], [2.955, 2.13, 21.084], [5.718, 3.888, 22.841], [5.592, 2.091, 15.847], [3.277, 0.379, 22.897], [8.413, 7.545, 17.671], [3.747, 2.231, 16.549], [3.72, 10.215, 18.283], [4.601, 3.907, 14.754], [7.091, 0.384, 21.375], [1.712, 5.43, 17.224], [8.202, 5.634, 21.088], [5.716, 7.378, 22.837], [5.339, 9.312, 18.824], [7.088, 3.885, 21.369], [3.157, 10.349, 16.338], [4.424, 2.132, 22.474], [1.808, 7.326, 19.11], [5.678, 2.138, 20.891], [6.912, 0.071, 19.252], [0.467, 7.384, 22.851], [5.678, 9.128, 20.884], [1.839, 3.881, 21.368], [1.84, 0.38, 21.37], [0.54, 5.756, 15.014], [8.223, 2.775, 13.741], [6.613, 2.021, 17.564], [4.186, 5.504, 12.568], [1.609, 0.838, 15.333], [5.2, 0.188, 16.27], [4.346, 5.234, 17.398], [6.154, 9.062, 15.112], [6.766, 9.372, 10.47], [6.751, 8.886, 17.308], [1.283, 2.786, 17.008], [1.69, 3.639, 14.75]]}, "run_times": ["melt and quench of 2 cells with the learned potential PET-MAD, 64 runs (156 atoms): 2,173 to 4,870 s each on 4 vCPUs (AMD EPYC, Intel Xeon).", "r²SCAN relaxation, 128 runs (156 atoms): 116 to 802 s each on 16 vCPUs (AMD EPYC, Intel Xeon).", "HSE06 single point, 4 runs (156 atoms): 356 to 681 s each on 16 vCPUs (AMD EPYC, Intel Xeon)."]}